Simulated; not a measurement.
{"formula": "BaMnS3", "space_group": "P6_3/mmc", "property": "effective masses", "method": {"name": "r²SCAN without spin–orbit coupling or phonons, as the bare bands' conductivity masses, averaged over each edge's carriers at 300 K", "program": "The DFT code and BoltzTraP2 26.3.1", "known_error": "We have no test on magnets, whose masses depend strongly on the functional."}, "notes": ["A carrier's mass is the harmonic mean over directions.", "The distance to the next band is the least at one k-point, among the states within 0.1 eV of the edge.", "The masses are averaged over magnetic domains.", "The moments are held in their order, which a real crystal may have lost at 300 K. Another order, even of nearly the same energy, can halve or double a heavy mass.", "The remaining notes are on the crystal's structure and ground state.", "r²SCAN can choose the wrong magnetic order, or give one to a crystal that really has none."], "caution": "Some of these results are doubtful; see the notes after them.", "structure": {"cell": {"a": 6.7, "c": 5.747}, "sites": [["Ba", "2c", "1/3", "2/3", 0.25], ["Mn", "2a", 0, 0, 0], ["S", "6h", 0.8404, 0.6808, 0.25]], "relaxed_in": "r²SCAN", "starting_structure": "a calculated one, made by putting other elements into a structure from the Materials Project or the Crystallography Open Database and relaxing it with the learned potential PET-OMat"}, "values": {"electron_mass_mₑ": 0.72, "electron_masses_by_direction_mₑ": {"in the ab plane": 0.97, "along c": 0.48}, "electron_density_of_states_mass_mₑ": 0.73, "effective_density_of_conduction_states_at_300_K_per_cm3": 1.6e+19, "distance_to_the_next_conduction_band_of_its_spin_eV": 0.18, "hole_mass_mₑ": 0.73, "hole_masses_by_direction_mₑ": {"in the ab plane": 0.61, "along c": 1.2}, "hole_density_of_states_mass_mₑ": 0.75, "effective_density_of_valence_states_at_300_K_per_cm3": 1.6e+19, "distance_to_the_next_valence_band_of_its_spin_eV": 0.24}, "ground_state": {"method": "r²SCAN", "program": "dft", "energy_above_hull_meV_per_atom": 5, "magnetic_order": "antiferromagnetic"}, "notes_on_the_results": {"notes": ["The gap of these bands, 0.22 eV, is well under HSE06's, 0.62, but HSE06 can overstate the gaps of such compounds, so either may be the nearer.", "The real crystal may be a metal, without these band edges.", "The magnetic cell is twice as large as the crystal's primitive cell. That folds the bands, so the next band can be the same one, brought from another wavevector.", "The remaining notes are on the crystal's structure and ground state.", "The crystal lies 5 meV per atom above another structure of this formula, one from OQMD in space group Pnma.", "Calculated moments can open a gap as narrow as this crystal's in one that is really a metal, as r²SCAN's do in TaSe₂, though a real gap may also be wider."]}, "run_times": {"this_property": ["r²SCAN single point with band energies, 6 runs (20 atoms, 100 k-points, spin-polarised): from 18 s (bands at 30 k-points) to 55 s (bands at 320 k-points) on 16 vCPUs (AMD EPYC), summing to 3.9 min.", "BoltzTraP2, band interpolation and Boltzmann transport (20 atoms, 16 bands, 361 irreducible k-points): 13 s on 4 vCPUs (AMD EPYC).", "Together these used 63 vCPU-minutes."]}}